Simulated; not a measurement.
{"material": "amorphous B₄₆Al₂₈Si₂₆ oxynitride with 50% N", "family": "silicate glasses and oxynitrides", "design": {"base": "B", "second": "Al", "second_percent": 28, "third": "Si", "third_percent": 26, "fourth": null, "fourth_percent": 0, "nitrogen": 50}, "nominal_atomic_percent": {"Al": 12.15, "B": 19.97, "N": 28.3, "O": 28.3, "Si": 11.28}, "method": "One cell of this glass, which learned potentials quenched from the melt and DFT then relaxed. One cell's values scatter about the glass's. Springs kept the hot anions from pairing. So fast a quench leaves more disorder than a real glass has, and the composition may really crystallise or unmix. VASP then calculated the cells in r²SCAN+rVV10 at one k-point, without spin. A cell counts as relaxed if no force is over 0.15 eV/Å. A learned potential proposes how the ions follow a strain or a field, and directions in which it slides are pinned. That can leave one cell's modulus a fifth too high. The moduli are Voigt's averages, an upper bound. Neighbours are counted within 1.32 times the cation's usual distance to its three nearest anions, and their means are over the cations. The mean bond length averages each kind of bond's median. The formation energy is from the elements' crystals and molecules, whose runs had their own cutoff and k-meshes, with no correction. The electrons' responses are plain r²SCAN's. The spectrum is of independent electrons on a finer mesh, with the empty bands raised by HSE06's shift. Tauc's line is fitted where α is 30,000 to 200,000 per cm, and no gap is given where it ends well below the cells' lowest transitions. The index is at 633 nm, from ε∞ in a finite field, with that spectrum's dispersion.", "check_against_measurements": {"summary": "Against measurements on dense films and bulk glasses of oxides and oxynitrides, this method's mean error, and its root-mean-square error in a change, were: density 1% low and 5% (45 cases); Young's modulus 18% low and 21% (29 cases); index 1% high and 3% (34 cases); dielectric constant κ 3% low and 37% (76 cases); Tauc gap 13% low and 23% (31 cases, and 1 with no value). Over amorphous materials of all sorts, they were 1% high and 2% for 50 bond lengths, and 1% high and 13% for 53 coordination numbers. No formation energy or thermal conductivity was compared.", "properties": {"density": {"bar": "met", "least_change_taken_as_resolved": "12%"}, "Young's modulus": {"bar": "missed, with an error in a change of 21% (23% among films), against a bar of 11% and 64% for predicting no change", "least_change_taken_as_resolved": "26%"}, "refractive index": {"bar": "missed, with an error in a change of 4.1% among films, against a bar of 3.5% and 19% for predicting no change", "least_change_taken_as_resolved": "7%"}, "dielectric constant κ": {"bar": "missed, with an error in a change of 37% (45% among films), against a bar of 15% and 90% for predicting no change", "least_change_taken_as_resolved": "57%"}, "Tauc gap": {"bar": "missed, with an error in a change of 23%, against a bar of 9% and 39% for predicting no change", "least_change_taken_as_resolved": "26%"}, "mean bond length": {"bar": "missed, with an error in a change of 2.7% among films, against a bar of 2% and 22% for predicting no change", "least_change_taken_as_resolved": "4%"}, "mean coordination number": {"bar": "missed, with an error in a change of 13% (15% among films), against a bar of 10% and 69% for predicting no change", "least_change_taken_as_resolved": "17%"}}}, "caution": "Some of these results are doubtful; see the notes after them.", "atoms_in_the_cell": {"Al": 12, "B": 20, "N": 28, "O": 28, "Si": 11}, "density_g_per_cm3": 2.571, "youngs_modulus_gpa": 128.695, "mean_coordination": 3.581, "mean_bond_length_angstrom": 1.642, "formation_energy_ev_per_atom": -1.846, "static_dielectric_constant": 7.128, "refractive_index": 1.778, "tauc_gap_ev": 5.058, "bulk_modulus_gpa": 88.159, "shear_modulus_gpa": 51.204, "electronic_dielectric_constant": 3.089, "hse06_gap_between_levels_at_gamma_ev": 4.539, "failures": [], "structure_from_the_learned_potential": {"cubic_cell_side_angstrom": 10.284, "positions_angstrom": {"Al": [[2.513, 5.38, 7.174], [7.296, 7.384, 1.598], [2.207, 8.91, 4.279], [4.681, 5.599, 1.404], [7.504, 0.185, 7.215], [1.785, 7.534, 1.991], [4.297, 3.049, 1.789], [10.051, 5.346, 2.656], [0.896, 9.401, 9.208], [3.64, 1.6, 4.953], [2.864, 5.442, 3.959], [9.269, 1.181, 3.111]], "B": [[8.698, 8.181, 8.096], [7.568, 9.284, 3.516], [6.089, 7.203, 3.592], [2.362, 0.567, 7.167], [1.199, 3.375, 8.34], [8.833, 5.077, 0.17], [3.077, 4.186, 9.611], [9.703, 3.03, 1.487], [4.165, 7.102, 5.504], [0.369, 3.4, 6.636], [1.26, 9.722, 1.157], [5.865, 9.741, 1.027], [7.14, 5.715, 10.008], [0.487, 7.06, 7.921], [7.241, 3.459, 6.927], [9.017, 2.14, 8.192], [9.008, 4.383, 5.142], [5.139, 4.065, 4.002], [9.465, 1.003, 0.087], [6.425, 2.201, 3.937]], "N": [[1.877, 8.643, 0.337], [10.115, 3.479, 5.322], [3.723, 5.681, 5.7], [6.058, 9.423, 6.523], [4.138, 7.858, 8.999], [1.858, 7.033, 7.634], [2.358, 9.785, 8.128], [8.077, 7.165, 7.272], [5.218, 7.596, 4.632], [3.609, 5.023, 8.599], [8.141, 6.234, 0.631], [0.29, 0.167, 0.368], [10.038, 8.216, 8.434], [1.672, 3.809, 7.054], [1.887, 9.618, 2.509], [7.54, 2.015, 3.267], [5.74, 5.918, 10.16], [10.085, 2.994, 7.965], [0.112, 2.565, 2.612], [5.611, 6.484, 7.322], [8.755, 1.916, 0.985], [5.211, 2.592, 4.37], [4.446, 9.397, 1.25], [3.841, 10.072, 4.204], [8.022, 4.864, 9.148], [9.67, 4.369, 1.061], [4.222, 4.522, 3.003], [8.104, 4.484, 6.376]], "O": [[3.477, 1.093, 6.602], [3.616, 8.203, 6.169], [2.524, 7.212, 3.694], [1.088, 0.976, 6.774], [1.908, 3.421, 9.501], [7.739, 2.163, 7.406], [6.797, 8.809, 0.83], [8.934, 10.192, 6.334], [7.572, 9.056, 8.404], [5.887, 3.71, 7.005], [8.977, 1.046, 9.022], [7.373, 7.852, 3.407], [3.568, 1.548, 2.08], [6.036, 3.219, 1.386], [5.956, 4.918, 4.721], [3.663, 4.166, 0.583], [5.874, 6.549, 2.433], [6.462, 9.931, 4.002], [1.316, 4.722, 3.515], [8.882, 5.106, 4.012], [0.228, 6.927, 2.199], [0.066, 0.993, 4.457], [8.656, 9.788, 2.996], [3.373, 6.85, 1.199], [0.941, 9.022, 5.417], [6.238, 0.766, 1.074], [10.146, 5.831, 7.72], [2.368, 2.6, 4.419]], "Si": [[5.274, 9.317, 4.98], [4.767, 6.232, 8.837], [0.142, 0.096, 5.767], [7.124, 2.033, 1.545], [3.565, 8.271, 0.281], [5.401, 5.125, 6.258], [8.552, 5.551, 7.655], [0.911, 3.096, 3.994], [6.58, 7.966, 7.298], [2.974, 8.285, 7.747], [3.516, 10.278, 2.426]]}}, "structure_relaxed_by_dft": {"cubic_cell_side_angstrom": 10.295, "positions_angstrom": {"Al": [[2.507, 5.375, 7.179], [7.343, 7.391, 1.633], [2.222, 8.918, 4.292], [4.7, 5.617, 1.414], [7.514, 0.185, 7.239], [1.802, 7.562, 2.002], [4.285, 3.065, 1.782], [10.06, 5.378, 2.662], [0.895, 9.412, 9.222], [3.65, 1.603, 4.958], [2.867, 5.454, 3.957], [9.269, 1.189, 3.102]], "B": [[8.712, 8.175, 8.122], [7.586, 9.299, 3.513], [6.111, 7.198, 3.616], [2.362, 0.57, 7.171], [1.205, 3.365, 8.333], [8.848, 5.08, 0.184], [3.075, 4.202, 9.621], [9.733, 3.038, 1.496], [4.177, 7.11, 5.52], [0.374, 3.397, 6.628], [1.258, 9.741, 1.166], [5.872, 9.745, 1.043], [7.144, 5.724, 10.018], [0.491, 7.06, 7.935], [7.243, 3.456, 6.933], [9.025, 2.142, 8.191], [9.017, 4.379, 5.14], [5.151, 4.077, 4.01], [9.465, 1.015, 0.093], [6.436, 2.196, 3.949]], "N": [[1.88, 8.657, 0.343], [10.128, 3.48, 5.315], [3.73, 5.684, 5.706], [6.075, 9.438, 6.523], [4.122, 7.87, 9.008], [1.857, 7.041, 7.619], [2.353, 9.805, 8.137], [8.087, 7.159, 7.304], [5.233, 7.602, 4.647], [3.61, 5.038, 8.608], [8.151, 6.242, 0.63], [0.287, 0.175, 0.359], [10.052, 8.21, 8.468], [1.684, 3.795, 7.047], [1.897, 9.629, 2.524], [7.55, 2.04, 3.266], [5.746, 5.93, 10.169], [10.094, 2.993, 7.957], [0.145, 2.539, 2.599], [5.598, 6.512, 7.321], [8.759, 1.934, 0.986], [5.217, 2.596, 4.373], [4.447, 9.419, 1.249], [3.858, 10.083, 4.204], [8.025, 4.86, 9.163], [9.691, 4.38, 1.079], [4.228, 4.527, 3.01], [8.108, 4.479, 6.381]], "O": [[3.482, 1.099, 6.609], [3.619, 8.222, 6.172], [2.526, 7.222, 3.705], [1.087, 0.978, 6.766], [1.912, 3.419, 9.504], [7.743, 2.149, 7.391], [6.789, 8.792, 0.86], [8.947, 10.176, 6.368], [7.571, 9.06, 8.413], [5.885, 3.717, 7.025], [8.971, 1.06, 9.035], [7.403, 7.859, 3.437], [3.574, 1.554, 2.066], [6.026, 3.224, 1.375], [5.971, 4.928, 4.734], [3.655, 4.19, 0.587], [5.912, 6.54, 2.447], [6.474, 9.939, 3.997], [1.316, 4.732, 3.51], [8.894, 5.112, 4.005], [0.238, 6.953, 2.195], [0.014, 0.989, 4.469], [8.661, 9.812, 2.965], [3.394, 6.872, 1.218], [0.952, 9.039, 5.424], [6.263, 0.756, 1.082], [10.163, 5.825, 7.739], [2.365, 2.584, 4.417]], "Si": [[5.289, 9.328, 4.983], [4.769, 6.248, 8.85], [0.13, 0.092, 5.773], [7.124, 2.045, 1.545], [3.568, 8.285, 0.282], [5.412, 5.138, 6.271], [8.566, 5.539, 7.666], [0.916, 3.101, 3.986], [6.598, 7.976, 7.299], [2.968, 8.304, 7.748], [3.517, 0.004, 2.43]]}}, "notes_on_the_results": {"known_limit": "Over the 6 cells of amorphous B₄₆Al₂₈Si₂₆ oxynitride with 50% N, 13 of the 119 B atoms have only two neighbours. The learned potential's fast quench often leaves such atoms, so boron's coordination here, and the properties that depend on it, needn't be a real glass's."}, "run_times": ["melt and quench on the learned potential PET-MAD-S 1.6 (with VASP's single points, to correct its pressure), 6 runs (97 to 99 atoms): 4,022 to 7,619 s each on 4 vCPUs (AMD EPYC, Intel Xeon).", "r²SCAN+rVV10 relaxation in VASP, 6 runs (97 to 99 atoms): 150 to 944 s each on 16 vCPUs (AMD EPYC, Intel Xeon).", "r²SCAN response to a field in VASP, 4 runs (99 atoms): 555 to 1,281 s each on 16 vCPUs (AMD EPYC, Intel Xeon).", "r²SCAN+rVV10 force constants in VASP, 4 runs (99 atoms): 331 to 823 s each on 16 vCPUs (AMD EPYC).", "r²SCAN+rVV10 elastic constants in VASP, 6 runs (97 to 99 atoms): 567 to 1,296 s each on 16 vCPUs (AMD EPYC, Intel Xeon).", "HSE06 levels in VASP, 4 runs (99 atoms): 77 to 113 s each on 16 vCPUs (AMD EPYC, Intel Xeon).", "r²SCAN optical spectrum in VASP, 4 runs (99 atoms): 344 to 536 s each on 16 vCPUs (AMD EPYC, Intel Xeon)."]}